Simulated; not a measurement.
{"material": "amorphous Si₁O₀.₄₄N₁.₀₄ on Ga₂AsP", "family": "amorphous insulators on silicon, germanium and other cubic channels", "design": {"channel": "Ga2AsP", "host": "Si", "guest": "Si", "share": 0.4, "nitrogen": 0.7}, "what": "band alignment of amorphous Si₁O₀.₄₄N₁.₀₄ and Ga₂AsP(001), as the mean of 10 stacks", "method": "A stack is periodic, with two abrupt interfaces on Ga₂AsP(001), and has no native oxide, interlayer, hydrogen or fixed charge. Both of the channel's faces end in Ga. The insulator has just enough extra anions to take the electrons of the faces' cut bonds. The channel is an unstrained, ordered cell of eight atoms, and not a random alloy. The insulator was melted and quenched between the faces by the learned potential PET-MAD, with every mass set to 25 u, under restraints that keep the channel whole, its back bonds free of anions, the anions apart and the film unpolarised. Then r²SCAN relaxed it for up to about eight steps at one k-point, with the channel's inner planes held, and lined up the two sides by the potentials at their atoms. The insulator's edges are medians over 5 cells of the glass alone, which PET-MAD quenched and r²SCAN relaxed. They are from PBE0 with 1/ε∞ of exact exchange, in one snapshot of PET-MAD's zero-point and 300 K vibrations. The channel's edges are HSE06's at r²SCAN's lattice, with the valence edge raised as spin–orbit coupling raises r²SCAN's. The code is our DFT code, but for the channel's lattice and spin–orbit shift and the glass's ε∞, which are VASP's. The optical permittivity is from r²SCAN in VASP.", "check_against_measurements": {"summary": "This method failed its check, against internal photoemission from one group on 12 channels and photoemission from seven groups on silicon. Between channels, a change in the insulator's conduction edge over the channel's valence edge was 0.68 eV off (root mean square), where 0.5 was allowed and predicting no change gives 0.70. A change of insulator was 0.69 eV off for electrons, against 0.64, and 0.87 for holes, against 0.92. Without silica, both were about twice as far off as predicting no change. Against internal photoemission, the conduction edges of insulators other than silica lay 0.5 eV too low on silicon, on average, and 0.5 eV too high on germanium. Barriers for holes were 0.7 eV too high on average, and Al₂O₃'s and HfO₂'s on silicon 0.9 to 2.3 eV too high. Nine of the alloy channels weren't compared, SiGe among them. The channel's gap, which the barrier for electrons subtracts, is unchecked, as are the density, the permittivity and the bonds.", "properties": {}}, "caveats": ["The potential feels no long-range field, and it sets where the ions near the interface end up, and so the interface's dipole. Melting eight pairs again in r²SCAN moved their mean barriers by up to 0.7 eV, and the standard errors leave that out.", "A stack has a gap if r²SCAN gives it over 0.3 eV at its one k-point. The others are averaged in, and the mean is unsound if they are the majority.", "By our own rule, a cell is partly crystallised if its cations' strongest Bragg peak is over half a perfect crystal's. Glassy ones have 0.15 to 0.4 of it, and some lie between.", "The hybrid's gaps of these glasses can miss those of real films by about 2 eV either way. Silica's is 9.9 eV against a measured 8.9 (Afanas'ev and Stesmans, 2000)."], "percent_of_stacks_with_a_gap": 60.0, "channel_gap_ev": 1.815, "values": {"electron_barrier_ev": 2.354, "hole_barrier_ev": 1.619, "insulator_gap_ev": 5.788, "density_g_cm3": 2.609, "optical_permittivity": 3.225}, "standard_errors_of_sampling": {"electron_barrier_ev": 0.269, "hole_barrier_ev": 0.176, "insulator_gap_ev": 0.233, "density_g_cm3": 0.05, "optical_permittivity": 0.064}, "standard_deviation_between_stacks_ev": 0.547, "with_the_glass_edges_from": {"r2scan": {"electron_barrier_ev": 1.692, "hole_barrier_ev": 0.392}, "hse06": {"electron_barrier_ev": 1.936, "hole_barrier_ev": 1.044}, "dielectric_dependent_pbe0_at_rest": {"electron_barrier_ev": 2.483, "hole_barrier_ev": 1.756}}, "partly_crystallised_but_counted_with_the_rest": {"stacks": "0 of 10", "cells_of_the_glass": "0 of 5"}, "definitions": "The barrier for holes is the channel's valence edge less the insulator's, and that for electrons is the insulator's conduction edge less the channel's. By our own rule, the glass's valence edge passes over one filled level for every 20 anions, which in oxides usually puts it 0.2 to 0.7 eV under the highest, and with nitrogen can put it further. Its conduction edge passes over up to as many empty levels that are spread over fewer than ten atoms.", "run_times": ["r²SCAN and HSE06 on the channel's crystal in our DFT code (8 atoms): 49 s on 16 vCPUs (AMD EPYC).", "melt, quench and vibrations of the glass with PET-MAD, 6 runs (129 atoms): 2,822 to 3,154 s each on 4 vCPUs (AMD EPYC).", "r²SCAN relaxation of the glass in our DFT code, 5 runs (129 atoms): 83 to 142 s each on 16 vCPUs (AMD EPYC, Intel Xeon).", "levels of the glass in our DFT code, once with HSE06 and twice with dielectric-dependent PBE0, 5 runs (129 atoms): 141 to 441 s each on 16 vCPUs (AMD EPYC, Intel Xeon).", "r²SCAN relaxation of the glass in our DFT code, with no result: 363 s on 16 vCPUs (Intel Xeon).", "melt and quench of the insulator on the channel with PET-MAD, 10 runs (253 atoms): 692 to 1,811 s each on 16 vCPUs (AMD EPYC, Intel Xeon).", "r²SCAN relaxation of the stack in our DFT code, 10 runs (253 atoms): 152 to 381 s each on 16 vCPUs (AMD EPYC, Intel Xeon)."]}